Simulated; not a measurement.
{"formula": "Pt7Ag", "space_group": "Fm-3m", "property": "Bader charges", "method": {"name": "r²SCAN, with Bader's analysis of the density", "program": "our DFT code", "known_error": "In our tests on over 100 crystals, our DFT code's and VASP's mean charges of an element differed by 0.01 e in the median, and by about 0.3 e at most, in perchlorates, where our DFT code's match a calculation with all the electrons."}, "notes": ["A Bader charge is not an oxidation state: in a salt it's usually smaller, and in an alloy it also counts how the atoms share the space.", "Our own script averages the atoms' charges, and gives any maximum of the density on a bond between two like atoms of a non-metal or metalloid to those atoms.", "Electrons between the atoms, as in an electride, count as an atom's unless the density has a maximum there.", "The values leave out spin–orbit coupling."], "structure": {"cell": {"a": 7.902}, "sites": [["Pt", "4a", 0, 0, 0], ["Pt", "24d", 0, 0.25, 0.25], ["Ag", "4b", 0.5, 0.5, 0.5]], "relaxed_in": "r²SCAN", "starting_structure": "a calculated one from the Alexandria database"}, "values": {"mean_charges_e": {"Pt": -0.05, "Ag": 0.35}, "mean_basin_volumes_Å3": {"Pt": 15.8, "Ag": 13.1}}, "ground_state": {"method": "r²SCAN", "program": "our DFT code", "energy_above_hull_meV_per_atom": 6, "magnetic_order": "none"}, "run_times": {"this_property": ["Our DFT code, r²SCAN single point with Bader charges (8 atoms, 9×9×9 k-mesh): 8 s on 4 vCPUs (AMD EPYC)."]}}